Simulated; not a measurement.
{"formula": "Sr2NiAuAs2", "space_group": "P-6m2", "property": "Bader charges", "method": {"name": "r²SCAN, with Bader's analysis of the density", "program": "our DFT code", "known_error": "In our tests on over 100 crystals, our DFT code's and VASP's mean charges of an element differed by 0.01 e in the median, and by about 0.3 e at most, in perchlorates, where our DFT code's match a calculation with all the electrons."}, "notes": ["Sites are numbered by element in the order of the structure's list, and are given only where an element's atoms differ by 0.05 e or more.", "A Bader charge is not an oxidation state: in a salt it's usually smaller, and in an alloy it also counts how the atoms share the space.", "Our own script averages the atoms' charges, and gives any maximum of the density on a bond between two like atoms of a non-metal or metalloid to those atoms.", "Electrons between the atoms, as in an electride, count as an atom's unless the density has a maximum there.", "The values leave out spin–orbit coupling."], "values": {"mean_charges_e": {"Sr": 1.44, "Ni": -0.31, "Au": -0.71, "As": -0.92}, "charges_of_unlike_sites_e": {"As1": -0.61, "As2": -1.23}, "mean_basin_volumes_Å3": {"Sr": 19.0, "Ni": 19.7, "Au": 27.0, "As": 27.8}}, "structure": {"cell": {"a": 4.282, "c": 8.834}, "sites": [["Sr", "2g", 0, 0, 0.2377], ["Ni", "1c", "1/3", "2/3", 0], ["Au", "1f", "2/3", "1/3", 0.5], ["As", "1d", "1/3", "2/3", 0.5], ["As", "1e", "2/3", "1/3", 0]], "relaxed_in": "r²SCAN", "starting_structure": "a calculated one from the Open Quantum Materials Database"}, "ground_state": {"method": "r²SCAN", "program": "our DFT code", "energy_above_hull_meV_per_atom": 49, "magnetic_order": "none"}, "run_times": {"this_property": ["Our DFT code, r²SCAN single point with Bader charges (6 atoms, 864 k-points): 24 s on 4 vCPUs (AMD EPYC)."]}}